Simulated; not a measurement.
{"formula": "Mg3Ga2Se6", "space_group": "R3", "property": "electronic permittivity and Born charges", "method": {"name": "HSE06 perturbation theory, with the ions held, on the structure from r²SCAN+rVV10", "program": "dft", "known_error": "In our tests of HSE06 on 19 crystals without moments, the electronic permittivity was typically 2% from the measured one, and at worst 35% too low."}, "notes": ["The indices and the reflectance, at normal incidence, hold well below the gap and above the vibrations, and the polarisability is by Clausius and Mossotti's relation. A single permittivity is a mean over directions, and the single index and the reflectance follow from the mean electronic permittivity. The principal indices are listed lowest first, and the birefringence is their spread.", "Tensors have x along a and y in the plane of a and b, and a Born tensor is that of the atom at its site's listed position, with a row for each direction of the field. An element's sites are numbered in the structure's order.", "The structure's stability wasn't tested in HSE06.", "The remaining notes are on the crystal's structure and ground state.", "The gap in r²SCAN+rVV10 is typically 20 to 30% too narrow, by our tests."], "caution": "Some of these results are doubtful; see the notes after them.", "values": {"electronic_permittivity": 5.1, "refractive_index": 2.26, "principal_refractive_indices": [2.252, 2.261, 2.261], "birefringence": 0.009, "reflectance_below_the_gap": 0.149, "electronic_polarisability_Å3_per_formula_unit": 39.5, "electronic_permittivity_tensor": [[5.11, 0, 0], [0, 5.11, 0], [0, 0, 5.07]], "born_charges_e": [{"site": "Mg", "mean": 1.92, "tensor": [[1.81, -0.03, 0.31], [-0.05, 1.82, 0.03], [0.21, -0.26, 2.13]]}, {"site": "Ga1", "mean": 2.63, "tensor": [[2.73, 0.7, 0], [-0.7, 2.73, 0], [0, 0, 2.44]]}, {"site": "Ga2", "mean": 2.62, "tensor": [[2.73, -0.69, 0], [0.69, 2.73, 0], [0, 0, 2.39]]}, {"site": "Se1", "mean": -1.88, "tensor": [[-1.68, -0.04, 0], [0.04, -1.68, 0], [0, 0, -2.29]]}, {"site": "Se2", "mean": -1.89, "tensor": [[-1.75, 0.07, 0], [-0.07, -1.75, 0], [0, 0, -2.19]]}, {"site": "Se3", "mean": -1.72, "tensor": [[-1.89, -0.05, 0], [0.05, -1.89, 0], [0, 0, -1.36]]}, {"site": "Se4", "mean": -1.84, "tensor": [[-1.15, -0.01, -0.4], [0, -2.57, -0.09], [-0.32, 0, -1.79]]}]}, "structure": {"cell": {"a": 7.1, "c": 19.692}, "sites": [["Mg", "9b", 0.0051, 0.3132, 0], ["Ga", "3a", 0, 0, 0.1685], ["Ga", "3a", 0, 0, 0.5043], ["Se", "3a", 0, 0, 0.2913], ["Se", "3a", 0, 0, 0.628], ["Se", "3a", 0, 0, 0.9449], ["Se", "9b", 0.0167, 0.3346, 0.1316]], "relaxed_in": "r²SCAN+rVV10", "starting_structure": "a calculated one, made by putting other elements into a structure from the Materials Project or the Crystallography Open Database and relaxing it with the learned potential PET-OMat"}, "ground_state": {"method": "r²SCAN+rVV10", "program": "dft", "energy_above_hull_meV_per_atom": 55, "magnetic_order": "none"}, "notes_on_the_results": {"notes": ["Those differ slightly, which adds to the error of any difference between the runs, and can by itself fail a check.", "The field's k-mesh was a little too coarse. So HSE06's response is corrected by two thirds of the change that r²SCAN shows from that mesh to a converged one, since HSE06's electronic permittivity changed by about that share in our tests. Uncorrected, the mean electronic permittivity is 4.95."]}, "run_times": {"this_property": ["HSE06 single point (11 atoms, 16 k-points): 22 s on 16 vCPUs (Intel Xeon).", "HSE06 DFPT permittivity and Born charges with their ground state (11 atoms, 16 k-points): 4.2 min on 16 vCPUs (AMD EPYC).", "r²SCAN DFPT permittivity and Born charges with their ground state (11 atoms, 16 k-points): 2.5 min on 4 vCPUs (Intel Xeon).", "r²SCAN DFPT permittivity and Born charges with their ground state (11 atoms, 4×4×4 k-mesh, further k-points of its own for the field's response): 25 s on 16 vCPUs (AMD EPYC).", "Together these used 89 vCPU-minutes."]}}